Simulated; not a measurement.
{"film": "amorphous Ga–Zn oxide (Ga:Zn = 1:1)", "defect": "one added F", "series": "Added F atoms in amorphous Ga–Zn oxide (Ga:Zn = 1:1), from site to site", "method": "Plane-wave PAW DFT in our DFT code, at the one k-point (¼, ¼, ¼) and at the film's own fixed lattice. r²SCAN found the structures, with the middle of a smooth cutoff at 330 eV in the searches and then at 540 eV. HSE06, DD-PBE0 and HISS are single points at those structures, at 510 eV. DD-PBE0 has 1/ε∞ = 0.306 of exact exchange, by the film's calculated ε∞, and HISS is a double range-separated hybrid. An even number of electrons was relaxed without spin, and then tested for a lower magnetic state in r²SCAN, but not in the hybrids. \"HSE06, relaxed\" is no single point, but has each structure converged again in HSE06. At each charge DFT relaxed starting structures about the site. Where a first round of those gave a form of the wanted sort, with an even number of electrons, a learned potential proposed more. The lowest form of that sort was taken, which needn't be the lowest in the cell. Where hops were searched, it then settled, step by step, into any lower minimum that it reaches with its charge kept, either over less than 0.2 eV or, if that minimum is no hop away, by a way no higher than its lowest hop. The film wasn't annealed about it. Only the ion F⁻ was searched, between the film's atoms or in the place of an O that it pushes out. The first starts lay within about 3.5 Å of the chosen O, and were followed wherever they relaxed to. A formation energy has the Fermi level at the same method's conduction edge, counts F from ½F₂ at rest, and has Kumagai and Oba's correction for a charge's images. The edges are from a 2×2×2 mesh through Γ. Electrons that spread over more than a quarter of the atoms are the band's, and give no value. Atoms' charges and spins, lengths and harmonic wavenumbers are r²SCAN's, the last with all but the defect's own atoms held. A free energy adds the ideal gases, those atoms' modes and an O₂'s spin states, less the chosen O's three modes for each O of the film that those atoms include or replace, and no other change in the film's vibrations or edges. To see whether the glass itself had relaxed, each of r²SCAN's forms was undone and relaxed, which can miss a gain. A form one hop away wasn't, and may include one. It's the end of a hop that was recorded, and others may end lower. In, Ga and Zn count as bonded to O, F or N within 2.65, 2.35 and 2.5 Å, and to Cl within 0.35 more. Two anions are bonded within 2.1 Å, or 2.3 with Cl. A metal's count of O leaves out an added O₂. Its bond to O is broken or made if it passes that length by 0.15 Å on both sides. Coordinates are in Å from the middle of the defect's anions, or from the O that has most of a lone hole, as are a form's distances to the chosen site and to other forms. The film's change leaves out any atom that is added or taken out, with its bonds.", "film's_making": "The film is modelled by 8 cubic, periodic and stoichiometric cells of 162 atoms, with no surface and no hydrogen of their own. A learned potential cooled each from a melt, at 10 K/ps from 1,900 to 700 K, at no pressure. r²SCAN relaxed the cells to zero pressure, though a cube keeps a shear stress of about 1 GPa, and aged them: it put a vacancy (neutral, and +2) or a proton at each O, or a hydride beside each metal atom, relaxed, undid that and relaxed again, and kept any form that was over 0.04 eV lower with no O–O or metal–metal bond. A wider search can still find lower ones. A sputtered or ALD film isn't made so, and its structure may differ.", "known_errors": "At 30 sites of ten such defects in three compositions, r²SCAN's search was repeated with up to twice the starts and other random shakes. Of their 55 forms, 51 kept their energy within 0.05 eV. The other four differed by 0.3 to 0.5 eV (20 to 35% of r²SCAN's mean gap), two each way, so a search can miss a lower form. In cells four times as large, relaxed again in r²SCAN at the lower cutoff and with no new search, 55 formation energies moved by 0.13 eV, and 39 levels by 0.12 (root mean squares; both about 9% of that gap). Those of charged added O, of two holes and of two trapped electrons moved by up to 0.5. At the same structures, 16 r²SCAN levels differed in VASP by 0.04 eV, and 47 formation energies by 0.08 (root mean squares; 3 and 6% of that gap).", "lab_check": "No energy or level of this defect in an amorphous film was compared with a measurement, so those and their trends with composition are unchecked. In crystals, the enthalpies of making ZnF₂ and GaF₃ from their metals' oxides and F₂, with O₂ given off, were compared with measured ones, at 298 K and with r²SCAN's harmonic modes. HSE06's were 2.5% off (0.05 eV for each F; a root mean square), within our bar of 0.2 eV, r²SCAN's and DD-PBE0's 3%, and HISS's 6%. HSE06's gap of amorphous InGaZnO₄ is 21% under measured ones, and DD-PBE0's and HISS's are 8 to 9% over.", "cell": {"atoms": "Ga36 Zn36 O90", "side_Å": 12.64, "film's_density_g/cm³": 5.17}, "site": "cell 4, site 148, an O that was chosen at random, apart from its cell's others", "cell's_gap_eV": {"r²SCAN": 1.6, "HSE06": 2.83, "DD-PBE0": 4.1, "HISS": 3.76, "HSE06, relaxed": 2.86}, "calculated_static_permittivity_in_the_correction": 10.8, "charges": [{"charge": "−1", "starting_structures": "45", "it_is": "a fluoride ion", "its_anions": [{"atom": "F", "its_metals_(and_how_many_O_each_has)": "Zn at 2.07 Å (3 O), Zn at 2.11 Å (4 O), Zn at 2.27 Å (4 O)", "Bader_charge_e": -0.81}], "from_the_chosen_site_Å": 3.61, "film's_change": {"furthest_move": "O by 0.53 Å", "move_over_0.5_Å": "1 O and 1 Zn", "bonds_broken": "2 Zn–O", "bonds_made": "1 Ga–O and 1 Zn–O"}, "atoms_within_3.5_Å_xyz": "F 0.00 0.00 0.00; Zn -1.75 -0.21 -1.08; Zn 1.44 1.54 0.18; Zn 1.26 -0.82 -1.70; Zn -1.19 1.85 1.34; O -0.45 -0.67 -2.60; O 0.64 1.86 1.89; O -2.45 1.24 -0.08; O 1.76 -2.18 -0.42; O 2.15 0.97 -1.64; O -0.25 -2.96 1.83", "its_own_atoms'_wavenumbers_cm⁻¹": [313, 238, 198], "formation_energy_eV": {"r²SCAN": -3.5, "HSE06": -3.54, "DD-PBE0": -4.13, "HISS": -4.12, "HSE06, relaxed": -3.54}, "of_which_the_images'_correction_in_r²SCAN_eV": 0.11, "to_add_for_a_free_energy_eV": {"against": "1 bar of F₂", "100 °C": 0.31}}], "note_on_the_runs": "A run of rough relaxations has up to four, with the time of all and the steps of the longest.", "run_times": ["rough r²SCAN relaxations of a search, in our DFT code, 13 runs (162 to 163 atoms): 168 to 1,242 s each on 4 vCPUs (AMD EPYC, Intel Xeon).", "relaxations with a learned potential, and not DFT (163 atoms): 6 s on one shared H100.", "r²SCAN relaxation and single point, in our DFT code (163 atoms): 223 s on 8 vCPUs (AMD EPYC).", "single points in HSE06, DD-PBE0, HISS, with the search for lower states, in our DFT code (163 atoms): 47 s on one H100.", "HSE06 relaxation and single point, in our DFT code (163 atoms): 23 s on one H100.", "r²SCAN force constants by finite differences, in our DFT code, 2 runs (162 to 163 atoms): 186 to 245 s each on 8 vCPUs (AMD EPYC, Intel Xeon).", "the molecule F₂ in each method, with its modes, in our DFT code (2 atoms): 326 s on 8 vCPUs (Intel Xeon).", "rough r²SCAN relaxations of a search, in our DFT code (162 atoms): 8 s on one H200.", "r²SCAN relaxation and single point, in our DFT code (162 atoms): 13 s on one H200.", "single points in HSE06, DD-PBE0, HISS, with the search for lower states, in our DFT code (162 atoms): 40 s on one H200.", "HSE06 relaxation and single point, in our DFT code (162 atoms): 18 s on one H200.", "single points in r²SCAN, HSE06, DD-PBE0, HISS, with the search for lower states, in our DFT code (162 atoms): 104 s on one H200.", "single points in HSE06, with the search for lower states, in our DFT code (162 atoms): 31 s on one H200."]}